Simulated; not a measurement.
{"property": "adsorption energy", "adsorbate": "NiCp2", "adsorbate_name": "bis(cyclopentadienyl)nickel", "adsorbate_formula": "C10H10Ni", "surface": "bare W(110)", "series": ["Adsorption of the compounds MCp2 on bare W(110), changing the central atom M", "Adsorption of NiCp2 on the close-packed faces of bare metals, changing the metal", "Adsorption of NiCp2 on the metals, nitrides and oxides that meet in selective deposition, changing the surface"], "definition": "The energy of the slab with one adsorbate, less those of the relaxed clean slab and the free adsorbate, so that a negative one means binding. It has no zero-point, thermal or spin–orbit term.", "method": "Plane-wave PAW DFT, with a dipole correction and Gaussian smearing of 0.2 eV, extrapolated to none. r²SCAN+rVV10 relaxed the slabs at a cutoff of 570 eV with a Γ-centred 3×3 mesh. rev-vdW-DF2 and vdW-DF2 each relaxed the lowest structure and its references again, with no search of its own (so a looser form may be lower in it) and with the slab scaled to its own lattice, at 510 eV (570 for vdW-DF2). The free adsorbate is in a box, at Γ with 0.01 eV of smearing, relaxed from a conformer that the learned potential OrbMol chose. The DFT code's cutoffs are the middle of a smooth edge, and its single points have its search for lower electronic states. The slab's runs have no spin, and that with the adsorbate was tested for a magnetic state.", "slab": "The slab was cut from the bulk crystal, with 4 atomic layers. The lowest 2 are held at the bulk's places. Its cell has 64 W, and one adsorbate on one side, which is 0.88 per nm².", "search": "The learned potential PET-MAD with D3 and another learned potential proposed poses from 240 starts and 48 further moves. DFT took a few steps in 13 trials, and went on to relax 1. The search was for the whole molecule, and didn't look for its reactions, whose products may lie much lower. A further search with PET-MAD, from 80 more starts, let the molecule's ligands slip on its metal, and DFT's trials include its best whole poses. Starts were put in contact, so a barrier may lie between the gas and a structure here.", "known_errors": "Against 16 measured energies of NH₃ and small organic molecules on Cu, Ag, Au and Pt, r²SCAN+rVV10 failed our check. It missed them by 0.22 eV on average (31% of their mean), always binding too strongly, and changes between like cases by 0.22 eV (42%). The other methods' errors in the energies were 11% in rev-vdW-DF2, 34% in vdW-DF2 and 55% in RPBE (4 cases). None of those adsorbates had Ni. Against the RPA on its own structures, on Cu, Ru, Mo and TiN, r²SCAN+rVV10 bound molecules more strongly by 0.42 eV on average (44%, in 38 cases), and atoms and radicals by 0.45 eV (12%, in 17). rev-vdW-DF2 did so by 21% and 13%. In 70 random cases, two searches that were at least as thorough as this one differed by over 0.05 eV in five (by up to 1.2 eV, or about 50%), and in a sixth only one of them found a minimum with the molecule whole. So a lower structure is missed in a few per cent or more. In 25 cases, 1.3 to 2 times the area moved the energy by 0.02 eV on average (1%), and 0.19 at most. On ten metallic faces two more held layers moved CO's and O's energies by 0.06 eV on average (2%), and by 0.13 at most.", "notes": ["A ligand has slipped or loosened, so that 4 of the molecule's 10 Ni–C bonds are still near a normal length."], "doubts": ["Some of these results are doubtful; see the notes after them."], "adsorption_energy_eV": {"r²SCAN+rVV10": -5.28, "rev-vdW-DF2": -5.15, "vdW-DF2": -2.94}, "agreement": "The 3 functionals agree on the sign. They span 2.34 eV, or 44% of r²SCAN+rVV10's value.", "in_r²SCAN+rVV10": {"geometry": {"about": "A bond here is a distance within 0.4 Å of the sum of two covalent radii, or 0.3 Å with H.", "binding": "Its Ni is bonded to 4 W of the surface; 4 of its C are each bonded to 1 W of the surface; 2 of its C are each bonded to 2 W of the surface; 1 of its C is bonded to 3 W of the surface; 2 of its H are each bonded to 1 W of the surface. Within the adsorbate 4 Ni–C bonds opened.", "bonds_to_the_surface": {"adsorbate Ni (which had bonds to 10 C) to surface W": {"ang": [2.39, 2.45, 2.76, 2.83], "bond_index_ICOBI": [0.41, 0.35, 0.22, 0.19]}, "adsorbate C (which had bonds to 2 C, 1 H and 1 Ni) to surface W": {"ang": [2.19, 2.2, 2.31, 2.31, 2.35, 2.35, 2.38, 2.41, 2.56, 2.67, 2.73], "bond_index_ICOBI": [0.54, 0.47, 0.42, 0.34, 0.3, 0.32, 0.36, 0.26, 0.14, 0.17, 0.19]}, "adsorbate H (which had bonds to 1 C) to surface W": {"ang": [2.09, 2.12], "bond_index_ICOBI": [0.07, 0.07]}}, "height_of_its_lowest_C_over_the_outermost_W_ang": 1.77, "its_most_changed_bonds_free_and_adsorbed_ang": {"Ni–C": [[2.168, 3.36], [2.168, 3.355], [2.168, 3.124], [2.168, 3.057]], "C–C": [[1.421, 1.524], [1.421, 1.521], [1.421, 1.493], [1.421, 1.487]], "C–H": [[1.079, 1.134], [1.079, 1.133], [1.079, 1.103], [1.079, 1.096]]}, "largest_move_in_the_slab_but_for_H_ang": {"W": 0.17}, "shortest_distance_to_its_periodic_images_ang": 2.84}, "parts_of_the_energy_eV": {"straining_the_slab": 0.59, "straining_the_adsorbate": 6.57, "between_its_periodic_images_without_the_slab": -0.01, "joining_the_two_in_those_shapes": -12.43}, "rVV10's_term_within_the_whole_eV": -1.21, "bader_charges_e": {"net_on_the_adsorbate's_atoms": -2.14, "at_its_closest_bonds_before_and_after": {"adsorbate Ni (which had bonds to 10 C)": [0.83, -0.03], "adsorbate H (which had bonds to 1 C)": [0.04, 0.0], "adsorbate C (which had bonds to 2 C, 1 H and 1 Ni)": [-0.12, -0.3], "surface W": [-0.06, 0.16]}}, "dipole_of_the_free_adsorbate_debye": 0.0, "work_function_clean_and_covered_eV": [4.99, 3.75], "d_band_centre_of_the_clean_site_from_the_fermi_level_eV": {"W": 0.0}, "moments_muB": {"free_adsorbate": 2.0, "clean_slab": 0.0, "slab_with_the_adsorbate": 0.0, "of_which_on_the_adsorbate_by_hirshfeld": 0.0}, "structure": {"about": "In Å, from the slab's nearest atom, with z along the outward normal.", "cell_ang": [[10.951, 0.0, 0.0], [-3.65, 10.325, 0.0], [0.0, 0.0, 28.0]], "adsorbate": ["Ni 2.79 -3.81 1.84", "C 1.79 -2.71 3.16", "C 2.97 -1.97 2.86", "C 2.60 -0.70 2.16", "C 1.12 -0.89 1.82", "C 0.68 -2.16 2.42", "H 1.66 -3.35 4.03", "H 3.87 -2.00 3.47", "H 2.87 0.19 2.73", "H 0.43 -0.02 2.05", "H -0.34 -2.26 2.77", "C 2.47 -5.64 2.76", "C 3.67 -4.96 3.19", "C 4.80 -5.52 2.49", "C 4.38 -6.76 1.82", "C 2.87 -6.86 2.00", "H 1.56 -5.65 3.35", "H 3.77 -4.38 4.10", "H 5.82 -5.37 2.81", "H 5.01 -7.66 2.07", "H 2.48 -7.79 2.44"], "nearest_atoms_of_the_slab": ["W 0.00 0.00 0.00", "W 5.53 -7.75 0.02", "W 2.79 0.00 0.09", "W 2.72 -7.79 0.02", "W 0.92 -2.63 0.17", "W 4.64 -5.12 0.15", "W 3.76 -2.52 0.08", "W 1.78 -5.27 0.15", "W -1.80 -2.60 0.02", "W 7.34 -5.16 0.01", "W -0.01 -7.78 0.00", "W 5.53 0.00 0.01", "W -2.69 -0.02 0.01", "W 8.21 -7.75 0.01"]}}, "as_the_other_functionals_relaxed_it": {"rev-vdW-DF2": {"lattice_longer_by_percent": 0.3, "binding": "Its Ni is bonded to 4 W of the surface; 4 of its C are each bonded to 1 W of the surface; 2 of its C are each bonded to 2 W of the surface; 1 of its C is bonded to 3 W of the surface; 2 of its H are each bonded to 1 W of the surface. Within the adsorbate 5 Ni–C bonds opened.", "bond_from_its_Ni_to_W_ang": 2.4}, "vdW-DF2": {"lattice_longer_by_percent": 2.7, "binding": "Its Ni is bonded to 4 W of the surface; 4 of its C are each bonded to 1 W of the surface. Within the adsorbate 8 Ni–C bonds opened.", "bond_from_its_Ni_to_W_ang": 2.5}}, "orbital_levels_from_the_vacuum_eV": {"about": "An empty level within 1.2 eV of the vacuum is left out.", "r²SCAN+rVV10": {"free_adsorbate": {"highest_filled": -4.05, "lowest_empty": -2.15}}}, "notes_on_the_results": {"doubts": ["It counts as whole, but has 6 Ni–C bonds stretched by over 18%, and so has gone part of the way to a reaction."]}, "runs_below": "They are those on the slab with its adsorbate, and any that ran out of memory. The references' had like inputs, and are left out with their warnings. The first steps were stopped after six on purpose, which the DFT code can call a failure.", "run_times": ["relaxations with a learned potential, and not DFT (85 atoms): 37 s on one shared H100.", "search for poses with the learned potential PET-MAD-S 1.6.0 and D3, 2 runs (85 atoms): 682 to 957 s each on 16 vCPUs (AMD EPYC, Intel Xeon).", "r²SCAN+rVV10 first steps from several poses in the DFT code, 4 runs (85 atoms): 514 to 3,335 s each on 16 vCPUs (AMD EPYC, Intel Xeon).", "r²SCAN+rVV10 relaxation (85 atoms): 933 s on 16 vCPUs (AMD EPYC).", "r²SCAN+rVV10 single point (85 atoms): 825 s on 16 vCPUs (AMD EPYC).", "run in the DFT code that needed more memory: 329 s on 8 vCPUs (AMD EPYC).", "rev-vdW-DF2 relaxation (85 atoms): 300 s on 8 vCPUs (AMD EPYC).", "rev-vdW-DF2 single point (85 atoms): 103 s on 8 vCPUs (AMD EPYC).", "vdW-DF2 relaxation (85 atoms): 837 s on 8 vCPUs (AMD EPYC).", "vdW-DF2 single point (85 atoms): 126 s on 16 vCPUs (Intel Xeon)."]}